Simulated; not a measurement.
{"formula": "YScAg2Sn2", "space_group": "P3m1", "property": "optical response and colour of a metal", "method": {"name": "r²SCAN", "program": "dft", "known_error": "In our tests on 21 metals, its reflectance near 633 nm missed the measured one by 4 percentage points in the median, but by 19 to 28 in copper, TiN and AuAl₂, and in an earlier test by 38 in VN."}, "notes": ["The spectrum is that of independent particles, without local fields or spin–orbit coupling. The free electrons' damping isn't calculated, but taken as 0.1 eV. The transitions between bands are smeared by 0.1 eV, and their lifetimes, which would smooth peaks and dips, are left out.", "A reflectance is a flat surface's at normal incidence, and the colour is that of its mirror reflection in daylight. They and ε are means over polarisations. The film is free-standing and has that mean ε, and the sunlight is AM1.5G. The sphere is far smaller than the wavelength, and a value for a range is a mean over photon energy.", "r²SCAN puts the filled d bands of Ag too high, so any transitions from them begin too low, in a true metal by some tenths of an eV.", "The lowest plasmon is taken as the first energy at which ε₁ rises through zero with an ε₂ under 2, or under 5 if that zero is sharp. The strongest peak of energy loss can lie far higher. Over 8 eV ε₁ often grazes zero, so the plasmon can be many eV wide, and another zero could have counted. Its energy hasn't been tested against measurement."], "values": {"unscreened_plasma_energy_of_free_electrons_eV": 1.83, "least_unscreened_plasma_energy_over_polarisations_eV": 1.29, "polarisation_of_plasmon_and_onset": "across c", "lowest_plasmon_eV": 12.93, "interband_onset_eV": null, "reflectance_percent": {"450 nm": 49, "550 nm": 52, "633 nm": 57, "650 nm": 58}, "permittivity_at_633_nm": {"ε1": 4.0, "ε2": 30}, "interband_ε2": {"0.5 eV": 3.6, "0.75 eV": 16, "1 eV": 17, "1.25 eV": 15, "1.5 eV": 21, "2 eV": 28, "3 eV": 14, "5 eV": 8.8}, "colour_CIELAB": {"L*": 78, "a*": 3, "b*": 4, "C*": 5}, "sunlight_absorbed_by_an_opaque_piece_percent": 49, "daylight_through_a_10_nm_film_percent": 22, "width_of_hyperbolic_range_eV": 0.0, "absorption_of_a_small_sphere_in_water_um2_per_um3": {"400 to 700 nm": 13, "700 to 1350 nm": 2.8}, "mean_interband_ε2_from_800_to_2500_nm": 15}, "structure": {"cell": {"a": 4.644, "c": 7.275}, "sites": [["Y", "1a", 0, 0, 0], ["Sc", "1a", 0, 0, 0.4987], ["Ag", "1b", "1/3", "2/3", 0.3241], ["Ag", "1c", "2/3", "1/3", 0.8088], ["Sn", "1b", "1/3", "2/3", 0.7123], ["Sn", "1c", "2/3", "1/3", 0.2271]], "relaxed_in": "r²SCAN", "starting_structure": "a calculated one from the Open Quantum Materials Database"}, "ground_state": {"method": "r²SCAN", "program": "dft", "energy_above_hull_meV_per_atom": 4, "magnetic_order": "none"}, "notes_on_the_results": {"notes": ["The free electrons' plasma energy is 1.83 eV (2.0 across c and 1.3 along c). The plasmon is given for light polarised across c, where the crystal conducts best. That polarisation's ε₁ first rises through zero at 0.37 eV, but with an ε₂ of 14 that is too damped to count as a plasmon. The lowest zero that is sharp, or has little loss, is the plasmon at 12.93 eV.", "Up to 8 eV, the mean ε₂ of the transitions between bands has local peaks of 20 at 0.9 eV and 33 at 1.8 eV. For light polarised across c, the ε₂ of the transitions between bands is already over 1 at 0.3 eV, the lowest energy that is looked at, so no onset is given. A clear window, in which it stays under 1 just above the plasmon, is looked for only where the plasmon lies under 5 eV.", "At 633 nm, depending on the polarisation, it reflects 55% across c and 63% along c, a contrast of 8 points.", "The absorption of a small sphere of it in water has no strong, clear peak between 0.5 and 5 eV, but rises to 60 μm² per μm³ by 5 eV. The sphere's plasmon needs ε₁ near −3.5 and a small ε₂.", "From 2.00 eV to 3.57 eV, ε₁ is negative for one polarisation and positive for another, and that is the widest of several such stretches. But to count as hyperbolic it has to be larger in size than ε₂ in both, and no such range is 0.05 eV wide. Within that stretch it comes nearest at 2.77 eV, where ε is 3.9 + 16i across c and −3.6 + 15i along c."]}, "run_times": {"this_property": ["r²SCAN single point with independent-particle optics (6 atoms, 450 k-points, 49 empty bands, k·p interpolation between the k-points): 6.7 min on 4 vCPUs (AMD EPYC)."]}}